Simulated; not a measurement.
{"formula": "KTl2GaCl6", "space_group": "P-3m1", "property": "effective masses", "method": {"name": "r²SCAN+rVV10 without spin–orbit coupling or phonons, as the bare bands' conductivity masses, averaged over each edge's carriers at 300 K", "program": "The DFT code and BoltzTraP2 26.3.1", "known_error": "In our tests against HSE06 with spin–orbit coupling, r²SCAN's mean masses were 8% off for the electrons of 12 semiconductors and 13% off for the holes of nine, which were mostly too light."}, "notes": ["A carrier's mass is the harmonic mean over directions.", "The distance to the next band is the least at one k-point, among the states within 0.1 eV of the edge.", "Values are capped at 50 mₑ. A heavier mass is only rough, and the interpolation's noise can make it far too light.", "The remaining notes are on the crystal's structure and ground state.", "Without spin–orbit coupling, the gap in r²SCAN+rVV10 of a halide of Tl or Pb is typically about 10% too narrow."], "structure": {"cell": {"a": 6.945, "c": 7.527}, "sites": [["K", "1a", 0, 0, 0], ["Tl", "2d", "1/3", "2/3", 0.3717], ["Ga", "1b", 0, 0, 0.5], ["Cl", "6i", 0.1614, 0.8386, 0.6823]], "relaxed_in": "r²SCAN+rVV10", "starting_structure": "a calculated one from the Alexandria database"}, "values": {"electron_mass_mₑ": 0.78, "electron_masses_by_direction_mₑ": {"in the ab plane": 0.61, "along c": 1.7}, "electron_density_of_states_mass_mₑ": 0.83, "effective_density_of_conduction_states_at_300_K_per_cm3": 1.9e+19, "conduction_bottom_at": "Γ", "distance_to_the_next_conduction_band_eV": 1.29, "hole_mass_mₑ": 2.1, "hole_masses_by_direction_mₑ": {"in the ab plane": 1.4, "along c": "over 50"}, "hole_density_of_states_mass_mₑ": 7.1, "effective_density_of_valence_states_at_300_K_per_cm3": 4.8e+20, "valence_top_at": "M", "distance_to_the_next_valence_band_eV": 0.04}, "ground_state": {"method": "r²SCAN+rVV10", "program": "dft", "energy_above_hull_meV_per_atom": 65, "magnetic_order": "none"}, "notes_on_the_results": {"notes": ["Holes, whose edge lies at M: 1.40 mₑ in the ab plane and 55 along c, with a harmonic mean of 2.08. Their density-of-states mass, with all bands and valleys, is 7.14 mₑ. At the edge's own wavevector, the next band lies 0.27 eV lower. Among the states within 0.1 eV of the edge, that vertical distance falls to about 0.04 eV."]}, "run_times": {"this_property": ["r²SCAN+rVV10 single point with band energies (10 atoms, 36 k-points, bands at 27 k-points): 14 s on 4 vCPUs (Intel Xeon).", "r²SCAN+rVV10 single point with band energies, 5 runs (10 atoms, 36 k-points): from 3 s (bands at 50 k-points) to 17 s (bands at 320 k-points) on 16 vCPUs, summing to 59 s.", "BoltzTraP2, band interpolation and Boltzmann transport (10 atoms, 5 bands, 462 irreducible k-points): 10 s on 4 vCPUs (AMD EPYC).", "Together these used 17 vCPU-minutes."]}}